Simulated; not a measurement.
{"formula": "BaTe4O9", "space_group": "C2/c", "property": "the electronic and static permittivities, Born charges and optical vibrations at Γ", "method": {"name": "the dielectric response, starting from the crystal as relaxed in PBEsol", "program": "our DFT code", "run_in": "PBEsol", "as_run": ["Our DFT code calculated the response to a field and the vibrations at Γ by perturbation theory in PBEsol, for the relaxed crystal. The k-mesh may be coarse for the vibrations. It wasn't refined further, since a small error in their forces would change the static permittivity by under 4%."], "by_quantity": ["birefringence: PBEsol, of the electrons alone, at long wavelengths; in size", "refractive index: PBEsol, of the electrons alone, at long wavelengths"], "in_general": "Perturbation theory gives the electronic permittivity and, except in most magnets, the Born charges. Where it can't take the ground state's functional, another stands in. Harmonic vibrations give the ions' part. Against measurements, r²SCAN's electronic permittivity was typically 5% off (HSE06's 2%), at worst 31% high or 66% low, and the top frequency 3%. Across 120 crystals, r²SCAN's static permittivity was typically 4% off below 20, and 21% above. Our DFT code gives the electrons' response and force constants. A repeat uses VASP. Our own scripts take slopes where runs give only forces or Berry phases, impose symmetry and sum rules, find the modes, and apply Gonze and Lee's formulas."}, "caution": "Some of these results are doubtful; see the notes after them.", "values": {"electronic_permittivity": 4.63, "static_permittivity": 18.8, "refractive_index": 2.151, "birefringence": 0.196, "lowest_optical_vibration_at_Γ_in_cm⁻¹": 19, "highest_vibration_at_Γ_without_the_longitudinal_shift_in_cm⁻¹": 761, "highest_vibration_at_Γ_with_the_longitudinal_shift_in_cm⁻¹": 762}, "structure": {"cell": {"a": 19.635, "b": 4.469, "c": 22.982, "beta": 111.93}, "sites": [["Ba", "8f", 0.21, 0.1935, 0.1592], ["Te", "8f", 0.0403, 0.3441, 0.6536], ["Te", "8f", 0.0854, 0.3605, 0.5116], ["Te", "8f", 0.1138, 0.1516, 0.2827], ["Te", "8f", 0.1966, 0.0068, 0.4524], ["O", "8f", 0.0063, 0.4888, 0.0564], ["O", "8f", 0.0595, 0.2479, 0.1822], ["O", "8f", 0.092, 0.2497, 0.7482], ["O", "8f", 0.1142, 0.2702, 0.4345], ["O", "8f", 0.1269, 0.2901, 0.6397], ["O", "8f", 0.1342, 0.2773, 0.0306], ["O", "8f", 0.1687, 0.0894, 0.8624], ["O", "8f", 0.2039, 0.2139, 0.2755], ["O", "8f", 0.235, 0.1917, 0.5509]], "relaxed_in": "PBEsol", "starting_structure": "a measured one from the Crystallography Open Database"}, "notes_on_the_results": {"notes": ["Our DFT code calculated the response to a field and the vibrations at Γ by perturbation theory in PBEsol, for the relaxed crystal. The k-mesh may be coarse for the vibrations. It wasn't refined further, since a small error in their forces would change the static permittivity by under 4%.", "Electronic permittivity ε∞, with the ions held: 4.39 along b, and from 4.32 to 5.18 in the plane of a and c, with a mean of 4.63. Well below the gap and above the vibrations, the mean gives a refractive index of 2.151, and the birefringence is 0.196.", "Born charges in e, as means over directions, with their range over an element's sites: Ba +2.84, Te +4.22 to +4.40, O −2.66 to −1.77.", "Static permittivity, with the ions free and the cell held: 11.3 along b, and from 14.9 to 30.2 in the plane of a and c, with a mean of 18.8. Of the 14.2 that the ions add to the mean, 2.21 comes from the vibration at 250 cm⁻¹ (kinetic energy 82% O and 17% Te). The lowest vibration that adds 0.1 or more is at 36 cm⁻¹ (77% Te and 20% O), and adds 0.13. The polar vibrations' mean frequency, weighted by what each adds and taken over inverse squares, is 110 cm⁻¹.", "Optical vibrations at Γ, without the longitudinal shift, run from 19 to 761 cm⁻¹, and number 165. The lowest one's kinetic energy is 73% Te and 19% O, and the highest one's 90% O and 10% Te. With the field that a long polar wave brings, the highest frequency in any direction is 762 cm⁻¹.", "The lowest frequency is too near zero to tell whether the crystal would distort, since for such a vibration a real one under 20 cm⁻¹ can't be told from an imaginary one."], "on_the_method": {"caveats": ["The lowest frequency is too near zero to tell whether the crystal would distort, since for such a vibration a real one under 20 cm⁻¹ can't be told from an imaginary one."]}}, "run_times": {"this_calculation": ["Our DFT code, PBEsol DFPT Γ-point phonons, permittivity and Born charges with their ground state (56 atoms, 12 k-points, further k-points of its own for the field's response): 8.3 min on 16 vCPUs (Intel Xeon)."]}}